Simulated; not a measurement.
{"formula": "AlPO4", "space_group": "R-3", "property": "band gap", "method": {"name": "HSE06, without phonons or spin–orbit coupling, but for the values that name the coupling", "program": "dft"}, "notes": ["HSE06's band edges were sought on its k-mesh, at points where the ground state's bands lie at or near their edges, and where its own levels pointed to a narrower gap. So a place that symmetry doesn't fix is usually taken from those bands, and is only rough.", "Coordinates of k are in the reciprocal axes of the conventional cell."], "caution": "The crystal's structure or ground state is in some doubt; see the notes after the results.", "structure": {"cell": {"a": 20.885, "c": 5.011}, "sites": [["Al", "18f", 0.0493, 0.2479, 0.3056], ["P", "18f", 0.0505, 0.8049, 0.2091], ["O", "18f", 0.0095, 0.5847, 0.9859], ["O", "18f", 0.0119, 0.2037, 0.608], ["O", "18f", 0.0209, 0.7791, 0.9282], ["O", "18f", 0.1086, 0.5559, 0.8633]], "relaxed_in": "r²SCAN", "starting_structure": "a calculated one from the Materials Project"}, "values": {"band_gap_eV": 7.57, "gap_type": "indirect", "valence_top_at": "near k = (1, 0, 0.1)", "conduction_bottom_at": "Γ", "least_direct_gap_eV": 7.61, "least_direct_gap_at": "Γ", "band_gap_with_spin_orbit_eV": 7.57}, "measured": ["Measured on AlPO4 (phase not stated): optical gap 8.1 eV."], "ground_state": {"method": "r²SCAN", "program": "dft", "energy_above_hull_meV_per_atom": 15, "band_gap_eV": 6.48, "magnetic_order": "none"}, "notes_on_the_results": {"notes": ["Spin–orbit coupling doesn't change the gap in r²SCAN on this structure, and so is taken not to change HSE06's.", "The remaining notes are on the crystal's structure and ground state.", "The crystal lies 15 meV per atom above another structure of this formula, a measured one (COD 9010367) in space group P3_121."], "on_the_method": {"known_error": "In our tests on 19 crystals other than halides to which it gave over 6 eV, HSE06 missed the measured gap, mostly an edge of absorption, by 0.65 eV on average, and was usually too narrow."}}, "run_times": {"this_property": ["HSE06 single point with band energies (36 atoms, 16 k-points, bands at 1 k-point): 25 s on 16 vCPUs (AMD EPYC).", "r²SCAN+SOC single point with band energies (36 atoms, 20 k-points, with a search for the band edges over many further k-points): 21 s on 16 vCPUs (AMD EPYC).", "Together these used 12 vCPU-minutes.", "Of these, the runs added for a study of the band edges with spin–orbit coupling (methods run: r²SCAN+SOC) used 5.6 vCPU-minutes.", "A calculation may also rest on runs that weren't added for it."]}}